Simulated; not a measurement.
{"formula": "RhSn", "space_group": "P2_13", "property": "electron–phonon coupling and superconductivity", "method": {"name": "Harmonic phonons and their coupling to the electrons by linear response in PBEsol, with spin–orbit coupling, and then the isotropic Eliashberg equations, with an assumed μ* of 0.13, the conventional value (arXiv:cond-mat/9604124), which we take at the phonons' root mean square energy", "program": "dft", "known_error": "In our tests on 11 heavy superconductors it gave 0.4 to 3.4 times the measured transition temperatures, and typically 0.8 times."}, "notes": ["The mesh of phonons stands for a supercell 15 Å wide. The electrons' smearing of 0.4 eV, with which the phonons were calculated, can hide a weak charge-density wave. For the sums over the Fermi surface, the phonons and their coupling were interpolated onto a much denser mesh.", "A transition temperature of zero means that none was found down to 0.1 K.", "It's in PBEsol since we don't run r²SCAN's linear response with spin–orbit coupling.", "The remaining notes are on the crystal's structure and ground state.", "A real form can lie above another if it is made at high pressure or temperature. DFT can also misrank two forms, as r²SCAN puts rutile above anatase, and hcp Co above bcc."], "caution": "Some of these results are doubtful; see the notes after them.", "structure": {"cell": {"a": 5.154}, "sites": [["Rh", "4a", 0.1054, 0.1054, 0.1054], ["Sn", "4a", 0.4101, 0.4101, 0.4101]], "relaxed_in": "r²SCAN", "starting_structure": "a measured one from the Crystallography Open Database"}, "values": {"electron_phonon_coupling_lambda": 0.14, "lambda_by_the_element_that_moves": {"Rh": 0.07, "Sn": 0.07}, "three_lowest_branches_share_of_lambda_percent": 18, "most_strongly_coupled_share_of_the_zone_that_gives_half_of_lambda_percent": 32, "superconducting_temperature_K": 0.0, "superconducting_temperature_at_other_mu_star_K": {"0.10": 0, "0.16": 0}, "superconducting_temperature_anisotropic_K": 0.0, "sommerfeld_coefficient_with_phonon_enhancement_mJ_per_K2_per_mol_of_formula_units": 1.3, "states_of_both_spins_at_fermi_level_per_eV_per_atom": 0.24, "plasma_energy_eV": 1.8, "root_mean_square_fermi_speed_1e6_m_per_s": 0.29, "coupling_weighted_logarithmic_mean_phonon_energy_meV": 15, "coupling_weighted_root_mean_square_phonon_energy_meV": 17, "lambda_times_mean_square_phonon_energy_meV2": 38, "phonon_energy_below_which_half_of_lambda_lies_meV": 15, "highest_phonon_energy_meV": 27}, "ground_state": {"method": "r²SCAN", "program": "dft", "energy_above_hull_meV_per_atom": 27, "magnetic_order": "none"}, "notes_on_the_results": {"notes": ["The values aren't for the structure given, but for the one to which it relaxes again in PBEsol without spin–orbit coupling, where its volume is 1.4% smaller.", "With an eighth of the points on the mesh for the Fermi surface, λ comes out within 1%. The full mesh's density of states is within 3% of the converged one. The phonons' own mesh wasn't refined. The phonons were calculated directly at none of the wavevectors that would double the primitive cell, so an instability there could be missed.", "The remaining notes are on the crystal's structure and ground state.", "The crystal lies 27 meV per atom above another structure of this formula, one built by analogy with a form of RhGe, in space group Pnma."]}, "run_times": {"this_property": ["PBEsol single point, 2 runs (8 atoms): 4 s (5×5×5 k-mesh) and 12 s (686 k-points) on 4 vCPUs (Intel Xeon 6975P-C).", "PBEsol relaxation (8 atoms, 250 k-points, 5 steps): 7 s on 4 vCPUs (Intel Xeon 6975P-C).", "PBEsol+SOC DFPT electron–phonon coupling with its ground state, Boltzmann resistivity and Eliashberg equations (8 atoms, 6×6×6 k-mesh, 3×3×3 q-mesh, 16×16×16 fine k- and q-mesh): 23 min on 60 vCPUs (Intel Xeon).", "Together these used 23 vCPU-hours."]}}